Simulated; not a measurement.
{"formula": "Rb2Mg3O4", "space_group": "C2/c", "property": "relaxed structure and formation energy", "method": {"name": "r²SCAN", "program": "dft", "known_error": "On oxides and halides in our tests, it missed measured formation enthalpies by 0.07 eV per atom and volumes by 1% on average. Its competing phases and elements may have used any of our builds. Put on one zero, their energies agreed within 0.13 meV per atom in nine of ten, but about one magnetic run in fifty ended in another state."}, "notes": ["A learned potential took the relaxation's first steps, and DFT finished it. No distortion of lower symmetry was looked for, except any that an order of spins or orbitals brings, so the crystal may be unstable against one.", "The hull is built from a list of measured and predicted phases of these elements, in the same method. Most of those were relaxed by a learned potential and then loosely by DFT, which in a few left the potential's cell as it was.", "A label such as Mg1 counts that element's sites, in the structure's order.", "The formation energy is relative to bcc Rb, hcp Mg and O₂ molecules.", "Our list of phases has no other structure of this formula, so none was compared.", "The gap in r²SCAN is typically 20 to 30% too narrow, by our tests."], "structure": {"cell": {"a": 15.375, "b": 6.527, "c": 5.714, "beta": 101.45}, "sites": [["Rb", "8f", 0.114, 0.1293, 0.004], ["Mg", "4e", 0, 0.488, 0.25], ["Mg", "8f", 0.1965, 0.3808, 0.5931], ["O", "8f", 0.0665, 0.348, 0.5428], ["O", "8f", 0.2409, 0.38, 0.29]], "relaxed_in": "r²SCAN", "before_relaxation": {"source": "a guess, made by putting other elements into another crystal's structure, and relaxing or resizing it with learned potentials", "space_group": "C2/c", "cell": {"a": 15.427, "b": 6.518, "c": 5.735, "beta": 101.47}, "sites": [["Rb", "8f", 0.1145, 0.1309, 0.0055], ["Mg", "4e", 0, 0.4871, 0.25], ["Mg", "8f", 0.1968, 0.3804, 0.5945], ["O", "8f", 0.067, 0.3503, 0.544], ["O", "8f", 0.2411, 0.3812, 0.2929]]}}, "values": {"formation_energy_eV_per_atom": -2.306, "energy_above_hull_meV_per_atom": 31, "cohesive_energy_eV_per_atom": 4.31, "band_gap_eV": 3.72, "gap_is_direct": false, "least_direct_gap_eV": 3.74, "density_g_per_cm3": 3.64, "volume_Å3_per_atom": 15.61, "magnetic_order": "none", "dimensions_of_bonding": 3, "is_polar": false, "nearest_neighbours_Å": {"Mg–O": 1.97, "Rb–O": 2.81}, "neighbours": {"Rb": "6 O at 2.81 to 3.22 Å and 4 Mg at 3.23 to 3.39 Å [2 more O at 3.51 to 3.60 Å]", "Mg1": "4 O (2 at 2.00 and 2 at 2.02 Å) [MgO₄, with angles of 89, 116, 120 and 126°]", "Mg2": "4 O (2 at 1.97, 1 at 1.98 and 1 at 2.00 Å) [MgO₄ tetrahedron, angles 94 to 113°]", "O1": "3 Mg (1 at 1.97, 1 at 2.00 and 1 at 2.02 Å) and 3 Rb (1 at 2.96, 1 at 3.08 and 1 at 3.22 Å)", "O2": "3 Mg (1 at 1.97, 1 at 1.98 and 1 at 2.00 Å) and 3 Rb (1 at 2.81, 1 at 2.82 and 1 at 3.05 Å)"}, "shortest_distances_of_other_pairs_Å": {"Mg–Mg": 2.73, "Rb–Rb": 3.32}, "lowest_mixture_of_other_formulas": [{"formula": "MgO", "space_group": "Fm-3m", "share_of_atoms": 0.593, "formation_energy_eV_per_atom": -2.973, "structure_is_from": "the Materials Project"}, {"formula": "Rb6MgO4", "space_group": "P6_3mc", "share_of_atoms": 0.407, "formation_energy_eV_per_atom": -1.413, "structure_is_by_analogy": true}], "energy_above_that_mixture_meV_per_atom": 31}, "notes_on_the_results": {"notes": ["Through its 4 O, Mg1 shares edges with 2 Mg, and corners with 4 Mg (Mg–O–Mg 114 to 118°). Through its 4 O, Mg2 shares an edge with 1 Mg, and corners with 6 Mg (Mg–O–Mg 111 to 163°). That count leaves out Rb.", "The relaxed crystal is itself among the listed phases, one built by analogy with a form of Rb₂Zn₃O₄.", "No moments survive from a start with parallel spins.", "The band gap is indirect, from a point near k = (0.01, 0, 0.23) to Γ. At their nearest, the two edges' k-points lie 0.26 Å⁻¹ apart. The least direct gap lies at Γ. Here k is in the reciprocal axes of the conventional cell."]}, "run_times": {"relaxation_and_ground_state": ["The learned potential PET-MAD, first guess at the structure, which DFT may not use (18 atoms): 8 s on 4 vCPUs (AMD EPYC).", "r²SCAN single point (18 atoms, 48 k-points, spin-polarised): 33 s on 4 vCPUs (Intel Xeon).", "r²SCAN single point (18 atoms, 144 k-points): 14 s on 16 vCPUs (Intel Xeon).", "r²SCAN relaxation (18 atoms, 48 k-points, 6 steps): 11 s on 16 vCPUs (Intel Xeon).", "r²SCAN single point with band energies (18 atoms, 48 k-points, bands at 61 k-points): 16 s on 16 vCPUs (Intel Xeon).", "r²SCAN single point with band energies (18 atoms, 48 k-points, bands at 15 k-points): 24 s on 4 vCPUs (Intel Xeon).", "Together these used 15 vCPU-minutes."]}}